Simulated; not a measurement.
{"formula": "NbAuZn", "space_group": "I4mm", "property": "orbital make-up of the electronic states", "method": {"name": "r²SCAN, with Löwdin's projections of the states", "program": "our DFT code", "known_error": "In our tests on 61 crystals, our DFT code and VASP agreed within 0.05 eV on a centre and 1 point on a share nine times in ten, but another choice of orbitals often changes a share by 10 to 60% of itself, and typically moves a centre by 0.1 eV, or by 0.3 for an early metal's d and 0.7 for a metal's p."}, "notes": ["Our DFT code projects the states on free atoms' orbitals, made orthogonal by Löwdin's method, and our own script averages over energy, so counts and shares are approximate.", "A shell's centre is the mean energy of the middle 80% of its filled states, over all its element's atoms, and its marks are the means around their 10% and 90% points. Its count includes its share of the bonds, so a formally empty shell has one too.", "In our tests against measurement (in arXiv:1505.05245 and arXiv:2007.11150), r²SCAN put the d states of Zn and Cd 1.6 to 3.2 eV too high.", "Energies are from the Fermi level, and states are counted down to −12 eV, or −17 for Nb 4d and Zn 3d. A shell may have gaps between its marks, so its centre is a mean and needn't be a level. Weight in a distant band can pull a mark far out, and the centre too.", "Densities of states are of both spins, and are converged to about 5%, except beside narrow peaks and in dips. Those at the Fermi level are averaged over about 0.1 eV, so beside a steep edge they take in its tail.", "The rest of the states lies in shells that aren't named, such as most elements' outer s, or in no orbital, as between the atoms. Most metals' empty p shells aren't projected on, so their neighbours' counts and shares take in part of that weight.", "These states are calculated without spin–orbit coupling, which would split Au 5d."], "structure": {"cell": {"a": 2.921, "c": 11.415}, "sites": [["Nb", "2a", 0, 0, 0], ["Au", "2a", 0, 0, 0.3189], ["Zn", "2a", 0, 0, 0.6625]], "relaxed_in": "r²SCAN", "starting_structure": "a calculated one from the Alexandria database"}, "values": {"filled_shells": {"Nb 4d": {"electrons_per_atom": 4.6, "centre_eV": -2.03, "lower_mark_eV": -5.6, "upper_mark_eV": -0.5}, "Au 5d": {"electrons_per_atom": 9.6, "centre_eV": -5.14, "lower_mark_eV": -6.8, "upper_mark_eV": -3.3}, "Zn 3d": {"electrons_per_atom": 9.9, "centre_eV": -7.44, "lower_mark_eV": -7.8, "upper_mark_eV": -6.5}}, "states_at_the_fermi_level_per_eV_per_atom": 0.32, "mean_states_per_eV_per_atom_in_ranges_from_the_fermi_level": {"−1.5 to 0 eV": 0.7, "−0.3 to 0 eV": 0.39, "0 to 0.3 eV": 0.29, "0 to 1.5 eV": 0.41}, "shares_at_the_fermi_level_percent": {"Nb 4d": 64, "Au 5d": 9, "Zn 3d": 1, "the rest": 26}, "states_at_the_fermi_level_per_eV_per_atom_of_its_element": {"Nb 4d": 0.61, "Au 5d": 0.088, "Zn 3d": 0.012}}, "ground_state": {"method": "r²SCAN", "program": "our DFT code", "energy_above_hull_meV_per_atom": 22, "magnetic_order": "none"}, "notes_on_the_results": {"notes": ["Within 1.5 eV of the Fermi level the density of states, per eV and atom and averaged over about 0.1 eV, is highest (0.98) at −1.45 eV. It stays above half of that from −1.98 to −0.28 eV, which reaches beyond those 1.5 eV. Within 1.5 eV of the Fermi level it is lowest (0.29) at +0.15 eV."]}, "run_times": {"this_property": ["Our DFT code, r²SCAN single point with density of states (3 atoms, 13×13×13 k-mesh, 23×23×23 k-mesh for the density of states): 43 s on 4 vCPUs (AMD EPYC)."]}}